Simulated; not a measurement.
{"formula": "Fr2NaVCl6", "space_group": "Fm-3m", "property": "orbital make-up of the electronic states", "method": {"name": "r²SCAN+U+rVV10 (U = 1 eV on V), with Löwdin's projections of the states", "program": "our DFT code", "known_error": "In our tests on eleven compounds of Cr to Ni, VASP's U, which acts on other orbitals than our DFT code's, gave the d states 1 to 9 points more of the valence edge, in one made the lowest empty state another band's, and moved the d states' centre up by up to 0.4 eV and the anion's p down by up to 0.6 in the five where those were compared, while another choice of orbitals often changes a share by 10 to 60% of itself."}, "notes": ["Our DFT code projects the states on free atoms' orbitals, made orthogonal by Löwdin's method, and our own script averages over energy, so counts and shares are approximate.", "A shell's centre is the mean energy of the middle 80% of its filled states, over all its element's atoms, and its marks are the means around their 10% and 90% points. Its count includes its share of the bonds, so a formally empty shell has one too.", "Energies are from the valence-band top, and states are counted down to −17 eV. A shell may have gaps between its marks, so its centre is a mean and needn't be a level. Weight in a distant band can pull a mark far out, and the centre too.", "The U lowers the filled states of the shell that it acts on and raises the empty ones, so these figures depend on its size.", "The shares of the highest filled and the lowest empty state are means over any states that are degenerate with them. Those within 0.3 eV can differ, since a flatter band nearby can outweigh that state.", "The rest of the states lies in shells that aren't named, such as most elements' outer s, or in no orbital, as between the atoms. Most metals' empty p shells aren't projected on, so their neighbours' counts and shares take in part of that weight.", "The values leave out spin–orbit coupling.", "The remaining notes are on the crystal's structure and ground state.", "Nearly all the compounds of Fr from which the hull is built are copies of like elements' compounds, so a missing competing phase is likelier than usual.", "In our tests on five chlorides and bromides, the gap in r²SCAN with a U was up to 1.5 eV too narrow.", "r²SCAN+U+rVV10 can choose the wrong magnetic order, or give one to a crystal that really has none."], "caution": "The crystal's structure or ground state is in some doubt; see the notes after the results.", "values": {"filled_shells": {"V 3d": {"electrons_per_atom": 3.3, "centre_eV": -1.82, "lower_mark_eV": -4.5, "upper_mark_eV": -0.1}, "Cl 3p": {"electrons_per_atom": 5.6, "centre_eV": -2.04, "lower_mark_eV": -3.5, "upper_mark_eV": -1.0}}, "shares_within_0.3_eV_of_the_valence_band_top_percent": {"V 3d": 65, "Cl 3p": 33, "the rest": 2}, "shares_within_0.3_eV_of_the_conduction_band_bottom_percent": {"V 3d": 85, "Cl 3p": 13, "the rest": 2}, "shares_of_the_highest_filled_state_percent": {"V 3d": 63, "Cl 3p": 36, "the rest": 1}, "shares_of_the_lowest_empty_state_percent": {"V 3d": 85, "Cl 3p": 13, "the rest": 2}, "other_spins_edge_below_the_valence_band_top_eV": 0.78, "other_spins_edge_above_the_conduction_band_bottom_eV": 1.18, "top_and_bottom_have_opposite_spins": false}, "structure": {"cell": {"a": 10.348}, "sites": [["Fr", "8c", 0.25, 0.25, 0.25], ["Na", "4a", 0, 0, 0], ["V", "4b", 0.5, 0.5, 0.5], ["Cl", "24e", 0.2677, 0, 0]], "relaxed_in": "r²SCAN+U+rVV10 (U = 1 eV on V)", "starting_structure": "a guess, made by putting other elements into another crystal's structure, with its cell estimated from like compounds, by learned potentials and a fit to DFT's volumes"}, "ground_state": {"method": "r²SCAN+U+rVV10", "program": "our DFT code", "energy_above_hull_meV_per_atom": 0, "magnetic_order": "ferromagnetic", "kind_of_order_is_decided_in_this_method": false}, "notes_on_the_results": {"notes": ["The remaining notes are on the crystal's structure and ground state.", "The magnetic order is undecided, since the lowest states are too close to rank with confidence. The spins lie 7.3 Å or more apart and hardly couple, so they would be paramagnetic at all but the lowest temperatures.", "The gap depends on the order: in r²SCAN+U+rVV10 and on the same k-points, another state, with opposed spins and no net moment, has a gap that is 0.08 eV wider.", "The electrons with a U may settle in several states, and this is the lowest that a search found in this cell."]}, "run_times": {"this_property": ["Our DFT code, r²SCAN+U+rVV10 single point with density of states (10 atoms, 5×5×5 k-mesh, 10×10×10 k-mesh for the density of states, spin-polarised): 68 s on 16 vCPUs (Intel Xeon)."]}}